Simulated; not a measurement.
{"formula": "K2Na3P3O10", "space_group": "C2/c", "property": "elastic stiffness", "method": {"name": "r²SCAN, from the stresses under strains of about 1% with the atoms relaxed, at 0 K", "program": "dft", "known_error": "In our tests of r²SCAN on semiconductors and insulators without moments, the bulk modulus was typically 6% from the measured one (167 crystals), and the shear modulus 4%, mostly too high (57)."}, "notes": ["The constants are the independent ones, in Voigt's notation, with x along a and y in the plane of a and b.", "The first three moduli are a polycrystal's, as Hill's means of Reuss's and Voigt's bounds, and they give the sound speeds and the Debye temperature. The hydrostatic bulk modulus is a single crystal's, in the limit of zero pressure. The minimum conductivity is Cahill's estimate of what vibrations alone would carry in the same solid fully disordered, at high temperature, and isn't the crystal's.", "An elastically stable crystal can still have unstable vibrations.", "The remaining notes are on the crystal's structure and ground state.", "The gap in r²SCAN is typically 20 to 30% too narrow, by our tests."], "values": {"bulk_modulus_GPa": 42.4, "shear_modulus_GPa": 25.2, "young_modulus_GPa": 63.2, "poisson_ratio": 0.25, "elastically_stable": true, "elastic_constants_GPa": {"C11": 88.7, "C12": 25.0, "C13": 20.2, "C22": 79.6, "C23": 13.6, "C33": 97.1, "C44": 16.3, "C55": 19.4, "C66": 29.7, "C15": -7.1, "C25": -2.3, "C35": 5.5, "C46": -1.6}, "density_g_per_cm3": 2.62, "hydrostatic_bulk_modulus_GPa": 42.2, "bulk_modulus_bounds_GPa": [42.2, 42.6], "shear_modulus_bounds_GPa": [23.6, 26.9], "universal_anisotropy_index": 0.69, "bulk_over_shear_modulus": 1.68, "young_moduli_along_x_y_z_GPa": [75.3, 71.8, 88.9], "linear_compressibilities_along_x_y_z_per_TPa": [7.14, 9.09, 7.45], "longitudinal_sound_speed_km_per_s": 5.39, "transverse_sound_speed_km_per_s": 3.1, "mean_sound_speed_km_per_s": 3.45, "debye_temperature_K": 425, "minimum_lattice_thermal_conductivity_W_per_m_K": 1.1}, "structure": {"cell": {"a": 9.813, "b": 5.587, "c": 18.608, "beta": 96.16}, "sites": [["K", "8f", 0.0946, 0.2235, 0.5774], ["Na", "4c", 0.25, 0.25, 0], ["Na", "8f", 0.2193, 0.1885, 0.8297], ["P", "4e", 0, 0.4044, 0.25], ["P", "8f", 0.0677, 0.2743, 0.399], ["O", "8f", 0.0457, 0.211, 0.3116], ["O", "8f", 0.0749, 0.2817, 0.0768], ["O", "8f", 0.1218, 0.4562, 0.7308], ["O", "8f", 0.1429, 0.4888, 0.9054], ["O", "8f", 0.1516, 0.062, 0.4288]], "relaxed_in": "r²SCAN", "starting_structure": "a measured one from the Crystallography Open Database"}, "ground_state": {"method": "r²SCAN", "program": "dft", "energy_above_hull_meV_per_atom": 0, "magnetic_order": "none"}, "run_times": {"this_property": ["r²SCAN relaxation in a fixed cell for the elastic constants, 9 runs (36 atoms, 48 k-points): from 15 s (4 steps) to 56 s (8 steps) on 16 vCPUs (AMD EPYC), summing to 5.8 min."]}}